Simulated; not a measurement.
{"formula": "CaBePH", "space_group": "P3m1", "property": "spin–orbit splittings at the band edges", "method": {"name": "r²SCAN with spin–orbit coupling", "program": "dft", "known_error": "In our tests on 11 semiconductors with no atom heavier than tellurium, r²SCAN's split-off energies were typically 5% under the measured ones (in Carrier and Wei, arXiv:cond-mat/0403409), while its gaps are usually too narrow, and its spin splittings have had only one test against measurement (Sakano et al., arXiv:1205.3005)."}, "notes": ["The bands, and so the gap, were made self-consistent with spin–orbit coupling, with no atom moved.", "The remaining notes are on the crystal's structure and ground state.", "The gap in r²SCAN is typically 20 to 30% too narrow, by our tests."], "structure": {"cell": {"a": 3.767, "c": 4.408}, "sites": [["Ca", "1a", 0, 0, 0], ["Be", "1b", "1/3", "2/3", 0.44], ["P", "1c", "2/3", "1/3", 0.5408], ["H", "1b", "1/3", "2/3", 0.1067]], "relaxed_in": "r²SCAN", "starting_structure": "a calculated one from the Alexandria database"}, "values": {"r²SCAN_gap_without_the_coupling_eV": 1.46, "r²SCAN_gap_with_the_coupling_eV": 1.46, "valence_top_at": "A", "conduction_bottom_at": "M", "valence_spin_splitting_meV": 0, "valence_spin_splitting_coefficient_α_eV_Å": 0.06, "conduction_spin_splitting_meV": 0, "conduction_spin_splitting_coefficient_α_eV_Å": "under 0.05"}, "ground_state": {"method": "r²SCAN", "program": "dft", "energy_above_hull_meV_per_atom": 0, "magnetic_order": "none"}, "notes_on_the_results": {"notes": ["Without the coupling, neither edge is a threefold level that lies clear of the other bands, so no split-off energy is given.", "Spins at the valence edge: the band's two branches lie within 1 meV of each other. Near A they part by 2αk, with a linear coefficient α of 0.06 eV Å across [0 0 1] and next to nothing along it. The spins circle round the point at right angles to k, in Rashba's pattern. Their component along any one axis makes up at most 50% of their squared length, with each direction of k weighted by its splitting squared. Rashba's pattern makes up 100% of the spins' squared length, with the same weights.", "Spins at the conduction edge: the band's two branches lie within 1 meV of each other. Near M they have no splitting that is linear in k, or one with a coefficient under 0.05 eV Å. The fit gives about 0.018, which is too small to be resolved here."]}, "run_times": {"this_property": ["r²SCAN+SOC single point with band energies (4 atoms, 180 k-points, with a search for the band edges over many further k-points): 6 s on 4 vCPUs (AMD EPYC)."]}}